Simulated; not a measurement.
{"formula": "BeSe", "space_group": "F-43m", "property": "relaxed structure and ground state", "method": {"name": "r²SCAN+D3", "program": "dft", "in_general": "The crystal is relaxed with density functional theory in a plane-wave PAW code, using r²SCAN+D3, with spin. That is r²SCAN, a meta-GGA functional, with the D3(BJ) correction for dispersion forces. DFT starts from a learned potential's guess (PET-MAD or PET-OMat) where that lies near the starting structure, and from the starting structure too where the guess goes far. A few collinear magnetic orders are tried wherever a moment survives, and the relaxation keeps the starting symmetry unless such an order lowers it. All this is at 0 K, for perfectly ordered crystals, without zero-point energy, spin–orbit coupling or a Hubbard U. D3 adds an attraction between pairs of atoms, whose strength goes by their elements and their numbers of neighbours. It is used with Becke–Johnson damping and without its three-body term. D4 has one, but its pair terms differ too, since they depend on charges and have other fitted numbers. In the binding between layers, chains or molecules, that difference outweighed the triples in about half of 38 crystals that we compared. For some elements the pairs' strength can change abruptly with the number of neighbours, which put steps of up to 75 meV per atom in the energies of their measured crystals as we scaled the cells. Such steps turned up with Cr, Mn, Fe, Co, Ni, Ge, Mo, Tc, Ru, Pd, In, Sn, W, Re, Tl and Pb, though seldom with some of them."}, "structure": {"cell": {"a": 5.133}, "sites": [["Be", "4a", 0, 0, 0], ["Se", "4c", 0.25, 0.25, 0.25]], "relaxed_in": "r²SCAN+D3", "starting_structure": "a calculated one from the Materials Project", "before_relaxation": {"space_group": "F-43m", "cell": {"a": 5.168}, "sites": [["Be", "4a", 0, 0, 0], ["Se", "4c", 0.25, 0.25, 0.25]]}}, "values": {"volume_Å3_per_atom": 16.9, "density_g_per_cm3": 4.32, "formation_energy_eV_per_atom": -0.928, "band_gap_eV": 3.09, "least_direct_gap_eV": 5.17, "magnetic_order": "none"}, "notes_on_the_results": {"notes": ["Relaxed BeSe: space group F-43m, 2 atoms in the primitive cell, 16.90 Å³ per atom, 4.32 g/cm³", "Neighbours: Be has 4 Se at 2.22 Å [BeSe₄ tetrahedron]. Se has 4 Be at 2.22 Å. The shortest Be–Be distance is 3.63 Å.", "Formation energy: −0.928 eV per atom, from hcp Be (space group P6_3/mmc) and trigonal Se (space group P3_121).", "Magnetism: no moments survive from a start with parallel spins.", "Band gap (r²SCAN+D3): 3.09 eV, indirect, from Γ to X. The least direct gap is 5.17 eV, at Γ."]}, "run_times": {"this_calculation": ["r²SCAN+D3 single point, 2 runs (2 atoms): 2 s (7×7×7 k-mesh, spin-polarised) and 3 s (10×10×10 k-mesh) on 4 vCPUs.", "r²SCAN+D3 relaxation (2 atoms, 7×7×7 k-mesh, 4 steps): 2 s on 4 vCPUs (AMD EPYC).", "r²SCAN+D3 single point with band energies, 3 runs (2 atoms, 7×7×7 k-mesh): from 1 s (bands at 72 k-points) to 4 s (bands at 11 k-points) on 4 vCPUs, summing to 6 s.", "s-dftd3, D3 dispersion energies at several volumes (2 atoms): 1 s on 4 vCPUs (AMD EPYC).", "Together these used 56 vCPU-seconds."]}}